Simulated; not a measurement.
{"formula": "Ta5Nb6Rh", "space_group": "Cmmm", "property": "relaxed structure and formation energy", "method": {"name": "r²SCAN", "program": "our DFT code", "known_error": "On alloys and other crystals with few anions or none in our tests, it missed measured formation enthalpies by 0.05 eV per atom and volumes by 1.5% on average. Its competing phases and elements may have used any of our builds. Put on one zero, their energies agreed within 0.13 meV per atom in nine of ten, but about one magnetic run in fifty ended in another state."}, "notes": ["A learned potential took the relaxation's first steps, and DFT finished it. No distortion of lower symmetry was looked for, except any that an order of spins or orbitals brings, so the crystal may be unstable against one.", "The values with spin–orbit coupling rest on a further run, with no atom moved. All the others leave it out.", "The hull is built from a list of measured and predicted phases of these elements, in the same method. Most of those were relaxed by a learned potential and then loosely by DFT, which in a few left the potential's cell as it was.", "In our tests the cohesive energies of 22 transition metals missed by 0.4 eV per atom on average, and a compound carries its elements' errors in proportion.", "The states at the Fermi level are averaged over about 0.1 eV.", "A label such as Ta1 counts that element's sites, in the structure's order.", "The formation energy is relative to bcc Ta, bcc Nb and fcc Rh.", "Our list of phases has no other structure of this formula, so none was compared."], "values": {"formation_energy_eV_per_atom": -0.096, "energy_above_hull_meV_per_atom": 45, "cohesive_energy_eV_per_atom": 7.08, "band_gap_eV": 0.0, "states_at_fermi_level_per_eV_per_atom": 1.01, "unenhanced_sommerfeld_coefficient_mJ_per_K2_per_mol_of_atoms": 2.38, "density_g_per_cm3": 12.31, "volume_Å3_per_atom": 17.59, "magnetic_order": "none", "formation_energy_with_spin_orbit_eV_per_atom": -0.098, "band_gap_with_spin_orbit_eV": 0.0, "states_at_fermi_level_with_spin_orbit_per_eV_per_atom": 1.01, "dimensions_of_bonding": 3, "is_polar": false, "nearest_neighbours_Å": {"Nb–Rh": 2.81, "Ta–Nb": 2.82}, "neighbours": {"Ta1": "8 Nb (4 at 2.82 and 4 at 2.85 Å), 4 Ta at 3.26 Å and 2 Rh at 3.29 Å", "Ta2": "8 Nb (2 at 2.82, 4 at 2.85 and 2 at 2.86 Å) and 6 Ta (2 at 3.26 and 4 at 3.29 Å)", "Ta3": "8 Nb (2 at 2.82 and 6 at 2.84 Å), 4 Ta (2 at 3.24 and 2 at 3.29 Å) and 2 Rh at 3.28 Å", "Nb1": "6 Ta (2 at 2.82, 2 at 2.84 and 2 at 2.85 Å), 2 Rh at 2.84 Å and 6 Nb (4 at 3.26, 1 at 3.27 and 1 at 3.32 Å)", "Nb2": "1 Rh at 2.81 Å, 7 Ta at 2.82 to 2.86 Å and 6 Nb at 3.26 to 3.31 Å", "Rh": "8 Nb (4 at 2.81 and 4 at 2.84 Å) and 6 Ta (4 at 3.28 and 2 at 3.29 Å)"}, "lowest_mixture_of_other_formulas": [{"formula": "Ta4Nb4Rh", "space_group": "I4/mmm", "share_of_atoms": 0.75, "formation_energy_eV_per_atom": -0.186, "structure_is_from": "Alexandria"}, {"formula": "Ta2Nb3", "space_group": "C2/m", "share_of_atoms": 0.172, "formation_energy_eV_per_atom": -0.005, "structure_is_by_analogy": true}, {"formula": "Ta3Nb13", "space_group": "Amm2", "share_of_atoms": 0.078, "formation_energy_eV_per_atom": -0.003, "structure_is_from": "Alexandria"}], "energy_above_that_mixture_meV_per_atom": 45}, "structure": {"cell": {"a": 4.642, "b": 13.817, "c": 6.582}, "sites": [["Ta", "2a", 0, 0, 0], ["Ta", "4i", 0, 0.3345, 0], ["Ta", "4j", 0, 0.332, 0.5], ["Nb", "4l", 0, 0.5, 0.252], ["Nb", "8n", 0, 0.1655, 0.2518], ["Rh", "2d", 0, 0, 0.5]], "relaxed_in": "r²SCAN", "before_relaxation": {"source": "a calculated one from the Alexandria database", "space_group": "Cmmm", "cell": {"a": 4.655, "b": 13.934, "c": 6.61}, "sites": [["Ta", "2a", 0, 0, 0], ["Ta", "4i", 0, 0.3344, 0], ["Ta", "4j", 0, 0.3325, 0.5], ["Nb", "4l", 0, 0.5, 0.2506], ["Nb", "8n", 0, 0.1658, 0.2513], ["Rh", "2d", 0, 0, 0.5]]}}, "repeats": [{"of": "relaxation and ground state", "report": ["VASP relaxed Ta₅Nb₆Rh again in r²SCAN, from our DFT code's structure but with its own starting spins, with VASP's own PAW files and energies of the elements. Our DFT code's values are in brackets.", "It has space group Cmmm, with a = 4.647 Å (4.642 Å), b = 13.802 Å (13.817 Å), c = 6.572 Å (6.582 Å), and no atom shifted by more than 0.002 Å within the cell.", "Formation energy: −0.098 eV per atom (−0.096).", "Volume: 17.56 Å³ per atom (17.59).", "Gap: 0.00 eV (0.00)."], "run_times": {"this_calculation": ["The learned potential PET-OMat, finite-difference Hessian to precondition DFT's relaxation, 2 runs (12 atoms): 11 s each on 4 vCPUs (Intel Xeon)."]}}], "notes_on_the_results": {"notes": ["No lower state came from starting with parallel or opposed spins."]}, "run_times": {"relaxation_and_ground_state": ["The learned potential PET-MAD, first guess at the structure, which DFT may not use (12 atoms): 10 s on 4 vCPUs (Intel Xeon).", "Our DFT code, r²SCAN single point, 15 runs (12 atoms): from 8 s (160 k-points, light settings) to 23 s (160 k-points, spin-polarised, light settings) on 4 vCPUs (AMD EPYC), summing to 3.9 min.", "Our DFT code, r²SCAN single point, 6 runs: from 12 s (24 atoms, 80 k-points, spin-polarised, light settings) to 45 s (24 atoms, 96 k-points, spin-polarised, light settings) on 16 vCPUs, summing to 2.1 min.", "Our DFT code, r²SCAN relaxation, 2 runs (12 atoms): 14 s (200 k-points, 5 steps) and 21 s (432 k-points, 4 steps) on 16 vCPUs (AMD EPYC).", "Our DFT code, r²SCAN single point with band energies (12 atoms, 192 k-points, bands at 188 k-points): 11 s on 16 vCPUs (AMD EPYC).", "Our DFT code, r²SCAN single point with density of states (12 atoms, 135 k-points, 1,080-point k-mesh for the density of states): 11 s on 16 vCPUs (Intel Xeon).", "Our DFT code, r²SCAN+SOC single point with density of states (12 atoms, 135 k-points, 1,080-point k-mesh for the density of states): 54 s on 16 vCPUs (AMD EPYC).", "Together these used 80 vCPU-minutes."]}}